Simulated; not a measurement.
{"formula": "C18H18N4O10S2", "space_group": "P-1", "property": "relaxed structure and formation energy", "method": {"name": "r²SCAN+rVV10", "program": "dft", "known_error": "On molecular and organic crystals with hydrogen in our tests, none with a Hubbard U, it put 14 formation energies 0.1 eV per atom below their measured enthalpies, and made volumes 5% too small, on average. Its competing phases and elements may have used any of our builds. Put on one zero, their energies agreed within 0.13 meV per atom in nine of ten, but about one magnetic run in fifty ended in another state."}, "notes": ["The hull is built from a list of measured and predicted phases of these elements, in the same method. Most of those were relaxed by a learned potential and then loosely by DFT, which in a few left the potential's cell as it was.", "The formation energy leaves out zero-point energy, which matters with so much hydrogen, and in our tests those of compounds rich in N–H bonds lay 0.06 to 0.19 eV per atom below their measured enthalpies.", "The cohesive energy is relative to free atoms, and not to free molecules.", "An organic compound can lie far above the hull and still keep, since its bonds change only over high barriers.", "The groups are judged by their atoms' distances, and leave out bonds to metals.", "A label such as C1 counts that element's sites, in the structure's order.", "The formation energy is relative to graphite, H₂ molecules, O₂ molecules, N₂ molecules and orthorhombic S₈.", "Our list of phases has no other structure of this formula, so none was compared.", "In a crystal of molecules, the gap in r²SCAN+rVV10 was typically 35 to 45% narrower than by G₀W₀ in our tests."], "values": {"formation_energy_eV_per_atom": -0.311, "energy_above_hull_meV_per_atom": 325, "cohesive_energy_eV_per_atom": 4.82, "band_gap_eV": 2.5, "gap_is_direct": false, "least_direct_gap_eV": 2.56, "density_g_per_cm3": 1.73, "volume_Å3_per_atom": 9.52, "magnetic_order": "none", "covalent_groups_of_non_metals_per_formula_unit": {"C6H10N2": 1, "C6H4NO5S": 2}, "dimensions_of_bonding": 0, "is_polar": false, "nearest_neighbours_Å": {"H–N": 1.02, "C–H": 1.08, "O–N": 1.23, "C–C": 1.38, "O–S": 1.46}, "neighbours": {"C1 and C8": "2 C at 1.38 to 1.39 Å and 1 N at 1.46 Å", "C2, C3, C4, C5, C6 and C7": "1 H at 1.08 Å and 2 C at 1.38 to 1.39 Å (C–C–C 118 to 120°)", "C9": "2 C at 1.39 Å (121° apart) and 1 S at 1.78 Å", "H1": "1 N at 1.04 Å, facing 1 O at 1.77 Å (N–H···O 173°)", "H2": "1 N at 1.02 Å, facing 1 O at 2.16 Å (N–H···O 122°)", "H3, H4, H6, H7, H8 and H9": "1 C at 1.08 Å", "H5": "1 N at 1.05 Å, facing 1 O at 1.72 Å (N–H···O 176°)", "O1, O3 and O5": "1 S at 1.46 to 1.47 Å", "O2 and O4": "1 N at 1.23 Å", "N1": "3 H (1 at 1.02, 1 at 1.04 and 1 at 1.05 Å) and 1 C at 1.46 Å", "N2": "2 O at 1.23 Å (124° apart) and 1 C at 1.46 Å", "S": "3 O (2 at 1.46 and 1 at 1.47 Å) and 1 C at 1.78 Å"}, "lowest_mixture_of_other_formulas": [{"formula": "NH4HCO3", "space_group": "Pccn", "share_of_atoms": 0.385, "formation_energy_eV_per_atom": -0.965, "structure_is_from": "the Materials Project"}, {"formula": "C", "share_of_atoms": 0.308}, {"formula": "(NH4)2SO4", "space_group": "Pna2_1", "share_of_atoms": 0.288, "formation_energy_eV_per_atom": -0.92, "structure_is_from": "the Materials Project"}, {"formula": "S", "share_of_atoms": 0.019}], "energy_above_that_mixture_meV_per_atom": 325}, "structure": {"cell": {"a": 5.381, "b": 9.076, "c": 10.466, "alpha": 96.99, "beta": 95.39, "gamma": 100.74}, "sites": [["C", "2i", 0.001, 0.3549, 0.0226], ["C", "2i", 0.1826, 0.5721, 0.9303], ["C", "2i", 0.1835, 0.4245, 0.9525], ["C", "2i", 0.2749, 0.6845, 0.4437], ["C", "2i", 0.2784, 0.1154, 0.5846], ["C", "2i", 0.2813, 0.7666, 0.3405], ["C", "2i", 0.2835, 0.1955, 0.4799], ["C", "2i", 0.4919, 0.7064, 0.5322], ["C", "2i", 0.4961, 0.1328, 0.6724], ["H", "2i", -0.1033, 0.1736, 0.1233], ["H", "2i", 0.1772, 0.1792, 0.0675], ["H", "2i", 0.1043, 0.6059, 0.4557], ["H", "2i", 0.107, 0.0389, 0.5992], ["H", "2i", 0.0889, 0.8768, 1.0352], ["H", "2i", 0.1132, 0.7534, 0.2714], ["H", "2i", 0.1193, 0.1841, 0.4084], ["H", "2i", 0.324, 0.6293, 0.8765], ["H", "2i", 0.3243, 0.3647, 0.9158], ["O", "2i", 0.2475, 0.9963, 0.1704], ["O", "2i", 0.2909, 0.5261, 0.6456], ["O", "2i", 0.3058, 0.886, 0.7606], ["O", "2i", 0.3287, 0.3544, 0.2768], ["O", "2i", 0.4174, 0.1217, 0.9125], ["N", "2i", -0.0017, 0.1999, 0.0466], ["N", "2i", 0.4841, 0.6207, 0.6415], ["S", "2i", 0.4902, 0.0273, 0.8051]], "relaxed_in": "r²SCAN+rVV10", "before_relaxation": {"source": "a measured one from the Crystallography Open Database", "space_group": "P-1", "cell": {"a": 5.43, "b": 9.156, "c": 10.835, "alpha": 93.51, "beta": 97.28, "gamma": 100.63}, "sites": [["C", "2i", 0.0061, 0.3555, 0.0198], ["C", "2i", 0.1651, 0.5766, 0.9287], ["C", "2i", 0.172, 0.4295, 0.9481], ["C", "2i", 0.2834, 0.6844, 0.4438], ["C", "2i", 0.2862, 0.1141, 0.5791], ["C", "2i", 0.2942, 0.7643, 0.34], ["C", "2i", 0.297, 0.1918, 0.4745], ["C", "2i", 0.4874, 0.7082, 0.5345], ["C", "2i", 0.4905, 0.1356, 0.6713], ["H", "2i", 0.0423, 0.1913, 0.1223], ["H", "2i", 0.1296, 0.1698, 0.0024], ["H", "2i", 0.1387, 0.6153, 0.4516], ["H", "2i", 0.1397, 0.0468, 0.5874], ["H", "2i", 0.1399, 0.8564, 0.9897], ["H", "2i", 0.1553, 0.7501, 0.2778], ["H", "2i", 0.16, 0.1765, 0.4111], ["H", "2i", 0.277, 0.633, 0.88], ["H", "2i", 0.291, 0.384, 0.906], ["O", "2i", 0.2683, 0.9911, 0.1613], ["O", "2i", 0.2847, 0.5318, 0.6492], ["O", "2i", 0.2931, 0.8977, 0.7683], ["O", "2i", 0.3441, 0.3529, 0.2733], ["O", "2i", 0.4047, 0.1295, 0.9], ["N", "2i", 0.0099, 0.1998, 0.0407], ["N", "2i", 0.4741, 0.6232, 0.645], ["S", "2i", 0.4764, 0.0337, 0.8059]]}}, "measured": ["Measured at an unlisted temperature: a = 5.430 Å, b = 9.156 Å, c = 10.835 Å, α = 93.51°, β = 97.28° and γ = 100.63° (Karak et al., Journal of the American Chemical Society, 2017; COD 4125494). The relaxed volume is 5.4% smaller. In the measured cell, the relaxed fractional coordinates put every atom but H within 0.17 Å of its measured place, and every H within 0.78 Å. A measured place of H is often rough, above all where it was found with X-rays, which hardly see H and put it too near the atom that it is bonded to."], "notes_on_the_results": {"notes": ["DFT reaches this structure both by itself and after a learned potential has taken the relaxation's first steps. No distortion of lower symmetry was looked for, except any that an order of spins or orbitals brings, so the crystal may be unstable against one.", "Its volume ends 5% smaller than in the measured structure from which it began. The calculation leaves out thermal and zero-point expansion.", "The strongest bonds, judged by their lengths, form separate C₆H₁₀N₂ and C₆H₄O₅NS groups, and the shortest contact between those is H–O at 1.72 Å. Between atoms other than H it is O–N at 2.77 Å.", "No moments survive from a start with parallel spins.", "The band gap is indirect, from Γ to the zone-boundary point k = (0.5, −0.5, 0). The least direct gap lies at the zone-boundary point k = (0.5, −0.5, 0). Here k is in the reciprocal axes of the conventional cell."]}, "run_times": {"relaxation_and_ground_state": ["The learned potential PET-MAD, first guess at the structure, which DFT may not use (52 atoms): 47 s on 4 vCPUs (Intel Xeon).", "r²SCAN+rVV10 single point, 2 runs (52 atoms, 20 k-points, spin-polarised): 13 s each on 16 vCPUs (Intel Xeon).", "r²SCAN+rVV10 relaxation, 5 runs (52 atoms): from 11 s (20 k-points, 2 steps) to 47 s (20 k-points, 14 steps) on 16 vCPUs (Intel Xeon), summing to 2.3 min.", "r²SCAN+rVV10 single point with band energies, 3 runs (52 atoms, 20 k-points): from 16 s (bands at 30 k-points) to 36 s (bands at 81 k-points) on 16 vCPUs (Intel Xeon), summing to 71 s.", "Together these used 66 vCPU-minutes."]}}